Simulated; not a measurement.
{"formula": "CoRh2Pd", "space_group": "R3m", "property": "magnetic ground state among collinear orders", "method": {"name": "r²SCAN", "program": "dft", "known_error": "On metals of V to Ni other than oxides and halides in our tests, it told rightly whether a magnet has a net moment or is an antiferromagnet in 82 of 96, made strong magnets' net moments 14% too large on average, and gave moments to 13 of 22 that have no magnetic order. Its competing phases and elements may have used any of our builds. Put on one zero, their energies agreed within 0.13 meV per atom in nine of ten, but about one magnetic run in fifty ended in another state."}, "notes": ["The moments are spins alone, and a site's is that within a sphere whose radius is about 0.4 of its atom's shortest bond.", "A label such as Rh1 counts that element's sites, in the structure's order.", "r²SCAN puts the magnetic metals Cr, Fe and Co too low in energy beside many of their compounds, so one that has been made can seem unstable, most of all where that element is among its competing phases.", "Plain r²SCAN's moments in the antiferromagnetic metals that we tested were about right where the measured ones are large, but 1 to 2 μB too high where those are about 2 μB or less. Plain r²SCAN also gives moments, small or large, to many metals that have no magnetic order."], "caution": "Some of these results are doubtful; see the notes after them.", "values": {"magnetic_order": "antiferromagnetic", "kind_of_order_is_decided_in_this_method": false, "net_moment_μB_per_formula_unit": 0.0, "site_moments_μB": {"Co": [2.23, -2.23], "Rh1": [0.7, -0.7], "Rh2": [0.56, -0.56], "Pd": [0.1, -0.1]}, "list_of_orders": [{"order": "the ground state's order (spins opposed in none of the Co–Co pairs at 2.68 Å and all at 8.82 Å)", "energy_meV_per_magnetic_atom": -3.8}, {"order": "spins opposed in none of the Co–Co pairs at 2.68 Å and half at 8.82 Å", "energy_meV_per_magnetic_atom": -2.5}, {"order": "parallel spins", "energy_meV_per_magnetic_atom": 0}, {"order": "spins opposed in 1/3 of the Co–Co pairs at 2.68 Å and 1/6 at 8.82 Å", "energy_meV_per_magnetic_atom": 176}]}, "structure": {"cell": {"a": 2.682, "c": 26.004}, "sites": [["Co", "3a", 0, 0, 0], ["Rh", "3a", 0, 0, 0.2559], ["Rh", "3a", 0, 0, 0.4109], ["Pd", "3a", 0, 0, 0.8335]], "relaxed_in": "r²SCAN", "starting_structure": "a calculated one from the Alexandria database"}, "ground_state": {"method": "r²SCAN", "program": "dft", "energy_above_hull_meV_per_atom": 42}, "notes_on_the_results": {"notes": ["By their coarse meshes of k-points, the list's energies can be several meV off.", "The magnetic order is undecided, since the lowest states are too close to rank with confidence. One of them has a net moment of 3.8 μB per formula unit, and the values are for another. Spins are parallel out to 8.05 Å, and opposed in all of the Co–Co pairs at 8.81 Å and in all at 9.20 Å. The spins form alternating (001) layers, 8.7 Å apart.", "This is the lowest state found from ten collinear starts. The list's distances and energies, per Co, are from rougher runs with fewer k-points, on the structure relaxed from parallel spins. With the two compared states relaxed and with the full k-points, this state lies 0.9 meV per Co below parallel spins. The list leaves out further states, from +185 up."]}}